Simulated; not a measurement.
{"formula": "RbNaWS4", "space_group": "P2_1/m", "property": "orbital make-up of the electronic states", "method": {"name": "r²SCAN+rVV10, with Löwdin's projections of the states", "program": "our DFT code", "known_error": "In our tests on 61 crystals, our DFT code and VASP agreed within 0.05 eV on a centre and 1 point on a share nine times in ten, but another choice of orbitals often changes a share by 10 to 60% of itself, and typically moves a centre by 0.1 eV, or by 0.3 for an early metal's d and 0.7 for a metal's p."}, "notes": ["Our DFT code projects the states on free atoms' orbitals, made orthogonal by Löwdin's method, and our own script averages over energy, so counts and shares are approximate.", "A shell's centre is the mean energy of the middle 80% of its filled states, over all its element's atoms, and its marks are the means around their 10% and 90% points. Its count includes its share of the bonds, so a formally empty shell has one too.", "Energies are from the valence-band top, and states are counted down to −17 eV. A shell may have gaps between its marks, so its centre is a mean and needn't be a level. Weight in a distant band can pull a mark far out, and the centre too.", "The shares of the highest filled and the lowest empty state are means over any states that are degenerate with them. Those within 0.3 eV can differ, since a flatter band nearby can outweigh that state.", "The rest of the states lies in shells that aren't named, such as most elements' outer s, or in no orbital, as between the atoms. Most metals' empty p shells aren't projected on, so their neighbours' counts and shares take in part of that weight.", "These states are calculated without spin–orbit coupling, which would split Rb 4p and W 5d.", "The remaining notes are on the crystal's structure and ground state.", "The gap in r²SCAN+rVV10 is typically 20 to 30% too narrow, by our tests."], "structure": {"cell": {"a": 6.552, "b": 6.9, "c": 8.977, "beta": 108.45}, "sites": [["Rb", "2e", 0.2189, 0.25, 0.4275], ["Na", "2e", 0.2714, 0.25, 0.9551], ["W", "2e", 0.7042, 0.25, 0.8165], ["S", "2e", 0.9006, 0.25, 0.0629], ["S", "2e", 0.9033, 0.25, 0.6592], ["S", "4f", 0.5089, 0.4964, 0.23]], "relaxed_in": "r²SCAN+rVV10", "starting_structure": "a calculated one from the Alexandria database"}, "values": {"filled_shells": {"Rb 4p": {"electrons_per_atom": 6.0, "centre_eV": -9.86, "lower_mark_eV": -9.9, "upper_mark_eV": -9.8}, "W 5d": {"electrons_per_atom": 4.6, "centre_eV": null, "lower_mark_eV": null, "upper_mark_eV": -2.4}, "S 3p": {"electrons_per_atom": 4.6, "centre_eV": -1.82, "lower_mark_eV": -3.3, "upper_mark_eV": -0.3}}, "shares_within_0.3_eV_of_the_valence_band_top_percent": {"S 3p": 98, "W 5d": 1, "the rest": 1}, "shares_within_0.3_eV_of_the_conduction_band_bottom_percent": {"W 5d": 56, "S 3p": 31, "the rest": 13}, "shares_of_the_highest_filled_state_percent": {"S 3p": 99, "the rest": 1}, "shares_of_the_lowest_empty_state_percent": {"W 5d": 58, "S 3p": 28, "the rest": 14}}, "ground_state": {"method": "r²SCAN+rVV10", "program": "our DFT code", "energy_above_hull_meV_per_atom": 3, "magnetic_order": "none"}, "notes_on_the_results": {"notes": ["Part of W 5d lies far down, among the s bands, which pull its lower mark down to −8.2 eV, and can pull its centre too, which comes out at −3.12 eV, so neither is given as a value.", "The highest energy at which Rb 4p holds most of the states is −9.76 eV, and the next band begins 6.05 eV above that."]}, "run_times": {"this_property": ["Our DFT code, r²SCAN+rVV10 single point with density of states (14 atoms, 48 k-points, 504-point k-mesh for the density of states): 62 s on 16 vCPUs (Intel Xeon)."]}}